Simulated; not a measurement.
{"formula": "Y2Ti4Ga3N3", "space_group": "C2/c", "property": "electric field gradients and quadrupole couplings", "method": {"name": "r²SCAN", "program": "dft", "known_error": "In our tests on 74 crystals, 83 quadrupole couplings of various elements lay typically 10% from the measured ones, and within 25% four times in five, though small ones can be far off."}, "notes": ["The gradients are for atoms at rest. Vzz is the tensor's principal value of largest size. A coupling is the size of eQVzz/h, for the isotope's tabulated quadrupole moment Q (Stone, IAEA, INDC(NDS)-0833, 2021). A site's number counts its element's sites in the structure's order."], "caution": "Some of these results are doubtful; see the notes after them.", "values": {"sites": {"Y": {"Vzz_1e21_V_per_m2": 3.6, "asymmetry": 0.41}, "Ti1": {"Vzz_1e21_V_per_m2": 1.86, "asymmetry": 0.58, "isotope": "49Ti", "quadrupole_coupling_size_MHz": 11.1, "highest_NQR_line_MHz": 2.29}, "Ti2": {"Vzz_1e21_V_per_m2": 1.95, "asymmetry": 0.56, "isotope": "49Ti", "quadrupole_coupling_size_MHz": 11.7, "highest_NQR_line_MHz": 2.42}, "Ga1": {"Vzz_1e21_V_per_m2": -11.3, "asymmetry": 0.16, "Vzz_axis": "at 90° to its shortest bond (to Ga)", "isotope": "69Ga", "quadrupole_coupling_size_MHz": 46.8, "highest_NQR_line_MHz": 23.5}, "Ga2": {"Vzz_1e21_V_per_m2": -11.8, "asymmetry": 0.13, "Vzz_axis": "at 89° to its shortest bond (to Ga)", "isotope": "69Ga", "quadrupole_coupling_size_MHz": 48.8, "highest_NQR_line_MHz": 24.5}, "N1": {"Vzz_1e21_V_per_m2": 0.62, "asymmetry": 0.05, "isotope": "14N", "quadrupole_coupling_size_MHz": 0.306, "highest_NQR_line_MHz": 0.233}, "N2": {"Vzz_1e21_V_per_m2": -0.51, "asymmetry": 0.14, "isotope": "14N", "quadrupole_coupling_size_MHz": 0.251, "highest_NQR_line_MHz": 0.197}}}, "structure": {"cell": {"a": 9.457, "b": 5.456, "c": 13.835, "beta": 103.2}, "sites": [["Y", "8f", 0.0425, 0.0809, 0.886], ["Ti", "8f", 0.1089, 0.4083, 0.0771], ["Ti", "8f", 0.2285, 0.4204, 0.4229], ["Ga", "4e", 0, 0.4332, 0.25], ["Ga", "8f", 0.2427, 0.1586, 0.2509], ["N", "4c", 0.25, 0.25, 0], ["N", "8f", 0.0865, 0.2596, 0.4998]], "relaxed_in": "r²SCAN", "starting_structure": "a calculated one from the Open Quantum Materials Database"}, "ground_state": {"method": "r²SCAN", "program": "dft", "energy_above_hull_meV_per_atom": 18, "magnetic_order": "none"}, "notes_on_the_results": {"notes": ["By Löwdin's projections, Ga1's p orbital along the axis of Vzz holds 1.07 electrons, and the two across it 0.74 each on average; Ga2's p orbital along the axis of Vzz holds 1.08 electrons, and the two across it 0.74 each on average. These counts move charge from anions to cations, so they compare only between sites with like neighbours, and to about 0.03 electron. In our tests such counts followed large changes of a gradient, but not always those of about 10%.", "At Y, Ti1, Ti2, N1 and N2, a coarser mesh of k-points may change the gradient by up to a quarter, or by 0.04 × 10²¹ V/m² where it is small."]}, "run_times": {"this_property": ["r²SCAN single point with electric field gradients, 2 runs (24 atoms): 21 s (288 k-points) and 41 s (576 k-points) on 16 vCPUs (AMD EPYC).", "r²SCAN single point (24 atoms, 288 k-points): 31 s on 16 vCPUs (AMD EPYC).", "Together these used 25 vCPU-minutes."]}}